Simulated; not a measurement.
{"formula": "ZnAsF5", "space_group": "C2/c", "property": "point defect", "of": {"defect": "F vacancy", "site": ["F", "8f", 0.2216, 0.4242, 0.4632]}, "method": {"name": "DD-RSH-CAM supercell at one k-point, with the atoms held where r²SCAN left them after a search in PBEsol, and corrected for its size", "program": "VASP 6.6.1, with our DFT code for the band gap and the permittivities, and pydefect 0.10.1 for the correction", "known_error": "Seven anion vacancies' levels were 0.2 eV from measured ones on average."}, "notes": ["Charges from +1 to −1 were calculated, in a supercell of 70 atoms whose images lie 9.5 Å apart. There, at one mean-value k-point, away from Γ, VASP relaxed nine defect structures with PBEsol, and then, with r²SCAN, the best at each charge that the defect held. A relaxation stops, often at its first step in the second functional, once it is predicted to gain under 4 meV more in the first or 8 meV in the second, and that gain is counted. One that runs out of steps may have up to 50 meV left. The size correction (after Kumagai and Oba) uses a static permittivity of 8 to 22 by axis. Of three sites it is on the one that is lowest at a charge of +1, by 0.13 and 0.58 eV in PBEsol. Its other charges were started only there, and on another site its levels may differ.", "In our tests on seven alkali halides, DD-RSH-CAM's gap was within 0.45 eV of the measured one in five, and 0.8 and 1.3 eV too wide in the two fluorides. So this gap may be too wide, and levels may lie nearer one edge or both than is given.", "The remaining notes are on the crystal's structure and ground state.", "The gap of a halide in r²SCAN is typically 25 to 35% too narrow, by our tests."], "caution": "Some of these results are doubtful; see the notes after them.", "structure": {"cell": {"a": 7.144, "b": 7.391, "c": 7.218, "beta": 102.6}, "sites": [["Zn", "4a", 0, 0, 0], ["As", "4e", 0, 0.441, 0.25], ["F", "4e", 0, 0.9152, 0.25], ["F", "8f", 0.1027, 0.2704, 0.1307], ["F", "8f", 0.2216, 0.4242, 0.4632]], "relaxed_in": "r²SCAN", "starting_structure": "a calculated one from the Alexandria database"}, "values": {"host_band_gap_eV": 9.21, "stable_charges": null, "transition_levels": [{"charges": "+1/-1", "above_valence_band_eV": null, "below_conduction_band_eV": null}]}, "ground_state": {"method": "r²SCAN", "program": "our DFT code", "energy_above_hull_meV_per_atom": 96, "magnetic_order": "none"}, "notes_on_the_results": {"notes": ["VASP then ran DD-RSH-CAM on three of the defect's structures and on the perfect cell, with the atoms held. Those are the states that were stable in r²SCAN or might become so, and the hybrid hasn't tested any other charge. The valence-band top is the perfect cell's highest level, moved by r²SCAN's step from its k-point to the true top, and the gap of 9.2 eV is DD-RSH-CAM's by our DFT code. DD-RSH-CAM's share of exact exchange falls from 100% at short range to 40% at long range, which is the inverse of the crystal's electronic permittivity, and is half way between at 0.3 Å.", "The study in r²SCAN has these doubts. At a charge of −1, but for the move of the conduction-band bottom to HSE06's, electrons are bound hardly more deeply than in the perfect crystal, if at all, and may lie on the host. So that charge isn't counted. Whether a charge more negative than +1 is stable isn't known, since that turns on an energy that this method can't give. The hybrid ran only on its structures, so a level beside a charge of −1 isn't settled here either.", "As the Fermi level rises through the gap, the defect's charge seems to go from +1 to −1. (+1/−1) isn't settled, and came out 5.96 eV above the valence-band top and 3.25 eV below the conduction-band bottom. It takes more than one electron at once (negative U), and there the charge 0 lies 0.45 eV higher.", "Counting from the valence-band top, the study from r²SCAN's energies, in HSE06's gap of 6.5 eV, has (+1/−1) at 4.04 eV. That puts (+1/−1) 2.49 eV below HSE06's conduction-band bottom. Not all of that study's levels are settled.", "At a charge of +1, its nearest As (at first 1.96 Å away) moves about 0.15 Å inwards, and its nearest Zn (at first 2.03 Å away) moves about 0.4 Å outwards. At a charge of −1, its nearest As (at first 1.96 Å away) moves about 0.55 Å inwards, and its nearest Zn (at first 2.03 Å away) moves about 0.6 Å inwards.", "At a charge of −1, DD-RSH-CAM leaves a force of 1.2 eV/Å, net of any in the perfect cell, on an atom, so that state might gain up to some tenths of an eV by relaxing.", "The remaining notes are on the crystal's structure and ground state.", "The crystal's relaxation moved far from the starting structure."]}, "run_times": {"this_property": ["Our DFT code, r²SCAN DFPT permittivity and Born charges with their ground state (14 atoms, 50 k-points, further k-points of its own for the field's response): 5 s on 16 vCPUs (AMD EPYC).", "Our DFT code, RPA@r²SCAN dielectric matrix at one q-point with its ground state (14 atoms, 4 k-points, 776 empty bands, 150 eV screening cutoff): 22 s on 16 vCPUs (Intel Xeon).", "Our DFT code, DD-RSH-CAM single point (14 atoms, 45 k-points): 39 s on 16 vCPUs (Intel Xeon).", "Our DFT code, DD-RSH-CAM's screened stand-in single point with band energies (14 atoms, 45 k-points, bands at 6 k-points): 63 s on 16 vCPUs (Intel Xeon).", "Our DFT code, r²SCAN single point (14 atoms, 50 k-points): 13 s on 4 vCPUs (Intel Xeon).", "Our DFT code, r²SCAN single point (14 atoms, 240 k-points): 5 s on 16 vCPUs (AMD EPYC).", "Our DFT code, HSE06 single point with band energies (14 atoms, 45 k-points, bands at 6 k-points): 44 s on 16 vCPUs (AMD EPYC).", "Our DFT code, r²SCAN single point with band energies (14 atoms, 96 k-points, bands at 4 k-points): 29 s on 4 vCPUs (Intel Xeon).", "Our DFT code, r²SCAN DFPT Γ-point phonons, permittivity and Born charges with their ground state (14 atoms, 50 k-points, further k-points of its own for the field's response): 20 s on 16 vCPUs (AMD EPYC).", "pydefect, finite-size charge corrections, 10 runs: 2 to 4 s each on 4 vCPUs, summing to 26 s.", "Its runs, timed or not, include those on the perfect crystal, and the semilocal search for the defect's structures."]}}